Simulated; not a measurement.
{"series": "Capture at the levels of Mg_C–Si_C in diamond", "what_changes": "the charge", "about": "These values are gathered from the members' own records, and the series may have further members that aren't given here. A pair of members is compared in the methods that have both. The methods disagree on it if two put it in opposite orders, each by more than any stated margin, and it's otherwise too close to tell if one is within that margin. Signs are counted likewise. A percentage is null where the mean size is within the margin. Agreement between methods doesn't show that they're right.", "quantities": [{"quantity": "the level above the valence band, in eV", "methods_and_checks": ["DFT, in supercells of 120 to 224 sites, with the screened hybrid HSE06, r²SCAN with 1/ε∞ of exact exchange (DD-r²SCAN), the middle-range hybrid HISS and plain r²SCAN. Each has its own band edges and its own curves, along the line between the two charges' minima. A small v is a vacancy. HSE06's levels passed their lab check, missing 55 measured ones, mostly in Si, Ge and GaN, by 0.13 eV on average (10% of the gap), while HISS's and r²SCAN's failed it. HSE06's differences within a host missed by 0.14 eV, nearly their own mean size, its only three in oxides were about 0.4 eV too shallow, and no gate oxide or silicon nitride was checked."], "members": [{"member": "(+1/0)", "note": "Its own record has further notes. In Mg_C–Si_C(+1), Mg has left its site. In Mg_C–Si_C(0), Mg has left its site. It's outside the gap in r²SCAN.", "HSE06": 0.16, "DD-r²SCAN": 0.28, "HISS": 0.35, "r²SCAN": -0.07}, {"member": "(0/-1)", "note": "Its own record has further notes. In Mg_C–Si_C(0), Mg has left its site. In Mg_C–Si_C(-1), Mg has left its site.", "HSE06": 4.27, "DD-r²SCAN": 4.29, "HISS": 4.66, "r²SCAN": 3.62}, {"member": "(-1/-2)", "note": "Its own record has further notes. In Mg_C–Si_C(-1), Mg has left its site. In Mg_C–Si_C(-2), Mg has left its site.", "HSE06": 4.8, "DD-r²SCAN": 4.99, "HISS": 5.24, "r²SCAN": 4.28}], "agreement": {"margin": 0.03, "all methods": {"on_each_member's_sign": {"agree": 2}, "on_each_pair's_order": {"agree": 3, "disagree": 0}}, "DD-r²SCAN against HSE06": {"on_each_member's_sign": {"agree": 3, "disagree": 0}, "on_each_pair's_order": {"agree": 3, "disagree": 0}, "mean_difference": 0.11, "mean_absolute_difference_as_percent_of_the_mean_size": 3.6, "mean_absolute_difference_in_changes_between_members_as_percent_of_their_mean_size": 3.7}, "HISS against HSE06": {"on_each_member's_sign": {"agree": 3, "disagree": 0}, "on_each_pair's_order": {"agree": 3, "disagree": 0}, "mean_difference": 0.34, "mean_absolute_difference_as_percent_of_the_mean_size": 11.1, "mean_absolute_difference_in_changes_between_members_as_percent_of_their_mean_size": 5.4}, "r²SCAN against HSE06": {"on_each_member's_sign": {"agree": 2}, "on_each_pair's_order": {"agree": 3, "disagree": 0}, "mean_difference": -0.467, "mean_absolute_difference_as_percent_of_the_mean_size": 15.2, "mean_absolute_difference_in_changes_between_members_as_percent_of_their_mean_size": 9.1}}}, {"quantity": "the mean of the two charges' relaxation energies, in eV", "methods_and_checks": ["DFT, in supercells of 120 to 224 sites, with the screened hybrid HSE06, r²SCAN with 1/ε∞ of exact exchange (DD-r²SCAN), the middle-range hybrid HISS and plain r²SCAN. Each has its own band edges and its own curves, along the line between the two charges' minima. A small v is a vacancy. These missed their lab check: 20 in HSE06, mostly in GaN, were too large by 0.17 eV on average (53% of their mean), as an offset and not a factor, though changes within a host were good to 28%."], "members": [{"member": "(+1/0)", "note": "Its own record has further notes. In Mg_C–Si_C(+1), Mg has left its site. In Mg_C–Si_C(0), Mg has left its site. r²SCAN's rests on an extended curve.", "HSE06": 0.23, "DD-r²SCAN": 0.25, "HISS": 0.39, "r²SCAN": 0.04}, {"member": "(0/-1)", "note": "Its own record has further notes. In Mg_C–Si_C(0), Mg has left its site. In Mg_C–Si_C(-1), Mg has left its site.", "HSE06": 1.37, "DD-r²SCAN": 1.42, "HISS": 1.54, "r²SCAN": 1.25}, {"member": "(-1/-2)", "note": "Its own record has further notes. In Mg_C–Si_C(-1), Mg has left its site. In Mg_C–Si_C(-2), Mg has left its site.", "HSE06": 0.39, "DD-r²SCAN": 0.4, "HISS": 0.45, "r²SCAN": 0.34}], "agreement": {"margin": 0.03, "all methods": {"on_each_member's_sign": {"agree": 3, "disagree": 0}, "on_each_pair's_order": {"agree": 3, "disagree": 0}}, "DD-r²SCAN against HSE06": {"on_each_member's_sign": {"agree": 3, "disagree": 0}, "on_each_pair's_order": {"agree": 3, "disagree": 0}, "mean_difference": 0.0267, "mean_absolute_difference_as_percent_of_the_mean_size": 4.0, "mean_absolute_difference_in_changes_between_members_as_percent_of_their_mean_size": 3.5}, "HISS against HSE06": {"on_each_member's_sign": {"agree": 3, "disagree": 0}, "on_each_pair's_order": {"agree": 3, "disagree": 0}, "mean_difference": 0.13, "mean_absolute_difference_as_percent_of_the_mean_size": 19.6, "mean_absolute_difference_in_changes_between_members_as_percent_of_their_mean_size": 9.6}, "r²SCAN against HSE06": {"on_each_member's_sign": {"agree": 3, "disagree": 0}, "on_each_pair's_order": {"agree": 3, "disagree": 0}, "mean_absolute_difference_as_percent_of_the_mean_size": 18.1, "mean_absolute_difference_in_changes_between_members_as_percent_of_their_mean_size": 12.3}}}, {"quantity": "the classical barrier to capturing an electron, in eV, where the level is in the gap and the curves give one under 2.5", "methods_and_checks": ["DFT, in supercells of 120 to 224 sites, with the screened hybrid HSE06, r²SCAN with 1/ε∞ of exact exchange (DD-r²SCAN), the middle-range hybrid HISS and plain r²SCAN. Each has its own band edges and its own curves, along the line between the two charges' minima. A small v is a vacancy. These missed their lab check: half of 16 in HSE06 were 0.12 to 2.3 eV where the measured activation energy is under 0.09, so a high one doesn't show that the real capture is slow."], "members": [{"member": "(+1/0)", "note": "Its own record has further notes. In Mg_C–Si_C(+1), Mg has left its site. In Mg_C–Si_C(0), Mg has left its site. HSE06's is over 2.5."}, {"member": "(0/-1)", "note": "Its own record has further notes. In Mg_C–Si_C(0), Mg has left its site. In Mg_C–Si_C(-1), Mg has left its site. HSE06's, DD-r²SCAN's, HISS's and r²SCAN's rest on an extended curve.", "DD-r²SCAN": 0.09}, {"member": "(-1/-2)", "note": "Its own record has further notes. In Mg_C–Si_C(-1), Mg has left its site. In Mg_C–Si_C(-2), Mg has left its site.", "HSE06": 0.0, "DD-r²SCAN": 0.01, "HISS": 0.03, "r²SCAN": 0.05}]}]}